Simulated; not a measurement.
{"formula": "La2Au4GeBi", "space_group": "P-3m1", "property": "electric field gradients and quadrupole couplings", "method": {"name": "r²SCAN", "program": "dft", "known_error": "These runs use's own PAW data, which differ from the ground state's."}, "notes": ["Spin–orbit coupling is left out, which can move the gradients at and beside Au and Bi. In our tests it moved some heavy elements' by next to nothing, and Bi's in Bi₂Se₃ by over half."], "values": {"sites": {"La": {"Vzz_1e21_V_per_m2": 1.54, "asymmetry": 0.0, "isotope": "139La", "quadrupole_coupling_size_MHz": 7.68, "highest_NQR_line_MHz": 1.65}, "Au1": {"Vzz_1e21_V_per_m2": -6.72, "asymmetry": 0.0, "isotope": "197Au", "quadrupole_coupling_size_MHz": 88.9, "highest_NQR_line_MHz": 44.5}, "Au2": {"Vzz_1e21_V_per_m2": -4.21, "asymmetry": 0.0, "isotope": "197Au", "quadrupole_coupling_size_MHz": 55.7, "highest_NQR_line_MHz": 27.8}, "Ge": {"Vzz_1e21_V_per_m2": -10.1, "asymmetry": 0.0, "isotope": "73Ge", "quadrupole_coupling_size_MHz": 48.0, "highest_NQR_line_MHz": 8.0}, "Bi": {"Vzz_1e21_V_per_m2": -35.7, "asymmetry": 0.0, "Vzz_axis": "along c", "isotope": "209Bi", "quadrupole_coupling_size_MHz": 364, "highest_NQR_line_MHz": 60.6}}}, "structure": {"cell": {"a": 4.772, "c": 9.79}, "sites": [["La", "2d", "1/3", "2/3", 0.2423], ["Au", "2d", "1/3", "2/3", 0.6173], ["Au", "2d", "1/3", "2/3", 0.9151], ["Ge", "1a", 0, 0, 0], ["Bi", "1b", 0, 0, 0.5]], "relaxed_in": "r²SCAN", "starting_structure": "a calculated one from the Open Quantum Materials Database"}, "ground_state": {"method": "r²SCAN", "program": "dft", "energy_above_hull_meV_per_atom": 87, "magnetic_order": "none"}, "notes_on_the_results": {"notes": ["The gradients are for atoms at rest. Vzz is the tensor's principal value of largest size. A coupling is the size of eQVzz/h, for the isotope's tabulated quadrupole moment Q (Stone, IAEA, INDC(NDS)-0833, 2021, and for Bi arXiv:2503.19488). A site's number counts its element's sites in the structure's order.", "By Löwdin's projections in the DFT code, Bi's p orbital along the axis of Vzz holds 1.29 electrons, and the two across it 1.20 each on average. These counts move charge from anions to cations, so they compare only between sites with like neighbours, and to about 0.03 electron. In our tests an imbalance of under 0.2 electron followed the gradient poorly.", "The gradient at Au1 and Au2 is less sure than the known error says. Those of linear gold(I) were 11 to 38% too small, and those of square-planar gold(III) up to 1.9 mm/s off, most of all where the measured one is near zero.", "At La, Au1, Au2 and Ge, a coarser mesh of k-points may change the gradient by up to a quarter, or by 0.04 × 10²¹ V/m² where it is small."]}, "run_times": {"this_property": ["r²SCAN single point with electric field gradients (8 atoms, 2,601 k-points): 50 s on 4 vCPUs (Intel Xeon).", "r²SCAN single point with electric field gradients on a coarser k-mesh as a check (8 atoms, 1,125 k-points): 42 s on 4 vCPUs (Intel Xeon).", "r²SCAN single point (8 atoms, 540 k-points): 28 s on 4 vCPUs (AMD EPYC).", "Together these used 8.0 vCPU-minutes."]}}